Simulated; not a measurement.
{"formula": "SiC", "space_group": "R3m", "property": "point defect", "of": {"defect": "Ni on Si's site", "site": ["Si", "3a", 0, 0, 0.7084]}, "method": {"name": "HSE06 supercell at one k-point, with the atoms held where r²SCAN left them after a search in PBEsol, and corrected for its size", "program": "VASP 6.6.1, with our DFT code for the band gap and the permittivities, and pydefect 0.10.1 for the correction", "known_error": "Twelve levels of V to Ni in five semiconductors, none an oxide or halide, lay 0.2 eV too near the valence band on average and up to 0.75."}, "notes": ["Only the nearest neighbours are listed, so longer bonds may be left out.", "The remaining notes are on the crystal's structure and ground state.", "The gap in r²SCAN is typically 20 to 30% too narrow, by our tests."], "caution": "Some of these results are doubtful; see the notes after them.", "structure": {"cell": {"a": 3.079, "c": 60.41}, "sites": [["Si", "3a", 0, 0, 0], ["Si", "3a", 0, 0, 0.0834], ["Si", "3a", 0, 0, 0.2083], ["Si", "3a", 0, 0, 0.2917], ["Si", "3a", 0, 0, 0.4584], ["Si", "3a", 0, 0, 0.5833], ["Si", "3a", 0, 0, 0.7084], ["Si", "3a", 0, 0, 0.8333], ["C", "3a", 0, 0, 0.0312], ["C", "3a", 0, 0, 0.1146], ["C", "3a", 0, 0, 0.2395], ["C", "3a", 0, 0, 0.3229], ["C", "3a", 0, 0, 0.4896], ["C", "3a", 0, 0, 0.6147], ["C", "3a", 0, 0, 0.7397], ["C", "3a", 0, 0, 0.8646]], "relaxed_in": "r²SCAN", "starting_structure": "a measured one from the Crystallography Open Database"}, "values": {"host_band_gap_eV": 2.61, "stable_charges": [1, 0, -1, -2], "transition_levels": [{"charges": "+1/0", "above_valence_band_eV": 0.47, "below_conduction_band_eV": 2.14}, {"charges": "0/-1", "above_valence_band_eV": 1.11, "below_conduction_band_eV": 1.5}, {"charges": "-1/-2", "above_valence_band_eV": 2.46, "below_conduction_band_eV": 0.15}]}, "ground_state": {"method": "r²SCAN", "program": "our DFT code", "energy_above_hull_meV_per_atom": 0, "magnetic_order": "none"}, "notes_on_the_results": {"notes": ["Charges from +2 to −4 were calculated, in a supercell of 144 atoms whose images lie 9.2 Å apart. There, at one mean-value k-point, away from Γ, VASP relaxed 35 defect structures with PBEsol, and then, with r²SCAN, the best at each charge that the defect held. A relaxation stops, often at its first step in the second functional, once it is predicted to gain under 4 meV more in the first or 8 meV in the second, and that gain is counted. One that runs out of steps may have up to 50 meV left. The size correction (after Kumagai and Oba) uses a static permittivity of 9.8 to 10.1 by axis. Of three sites it is on the one that is lowest at a charge of −2, by 0.07 and 0.14 eV in PBEsol. Its other charges were started only there, and on another site its levels may differ. Of the eight sites that Si has, only three were calculated.", "VASP then ran HSE06 on six of the defect's structures and on the perfect cell, with the atoms held. Those are the states that were stable in r²SCAN or might become so, with any other spin that lay lowest in PBEsol but that neither of the two could hold, and the hybrid hasn't tested any other charge. The valence-band top is the perfect cell's highest level, moved by r²SCAN's step from its k-point to the true top, and the gap of 2.6 eV is HSE06's by our DFT code.", "As the Fermi level rises through the gap, the defect's charge goes from +1 to 0, then −1, then −2. (+1/0) lies 0.47 eV above the valence-band top and 2.14 eV below the conduction-band bottom. (0/−1) lies 1.11 eV above the valence-band top and 1.50 eV below the conduction-band bottom. (−1/−2) lies 2.46 eV above the valence-band top and 0.15 eV below the conduction-band bottom.", "Counting from the valence-band top, the study from r²SCAN's energies, in the same gap, has (+2/+1) at 0.24 eV; (+1/0) at 0.82 eV; (0/−1) at 1.44 eV.", "At a charge of −2, with two unpaired electrons and 86% of the atoms' spin on one Ni, it has 4 C at 1.97 to 2.00 Å, where Si had 4 C at 1.89 Å. At a charge of −1, with three unpaired electrons and 72% of the atoms' spin on one Ni, it has 4 C at 1.97 Å, where Si had 4 C at 1.89 Å. At a charge of 0, with two unpaired electrons and 73% of the atoms' spin on one Ni, it has 4 C at 1.95 Å, where Si had 4 C at 1.89 Å. At a charge of +1, with one unpaired electron and 68% of the atoms' spin on one Ni, it has 4 C at 1.93 Å, where Si had 4 C at 1.89 Å.", "In HSE06 some of the charge is in a band at a charge of −4, so that state is left out.", "Where Ni has a partly filled d or f shell, its levels are less sure, since its structures and spins come from semilocal functionals, and a hybrid too can misplace such a shell. That near the conduction-band bottom, and at so high a charge, (−1/−2) may not lie in the gap at all, given the error of the correction for the cell's size.", "HSE06 often makes so wide a gap too narrow, by a few tenths of an eV or, in the widest, by over 2 eV, so levels may lie further from one edge or both than is given, and one just inside the true gap may be missed."]}, "run_times": {"this_property": ["Our DFT code, r²SCAN single point (16 atoms, 64 k-points): 6 s on 4 vCPUs (Intel Xeon 6975P-C).", "Our DFT code, HSE06 single point with band energies (16 atoms, 64 k-points, bands at 1 k-point): 32 s on 16 vCPUs (Intel Xeon).", "Our DFT code, r²SCAN single point with band energies (16 atoms, 121 k-points, bands at 4 k-points): 5 s on 4 vCPUs (AMD EPYC 9R45).", "Our DFT code, r²SCAN DFPT Γ-point phonons, permittivity and Born charges with their ground state (16 atoms, 64 k-points, further k-points of its own for the field's response): 25 s on 16 vCPUs (AMD EPYC).", "pydefect, finite-size charge corrections, 42 runs: 2 to 5 s each on 4 vCPUs, summing to 2.1 min.", "Its runs, timed or not, include those on the perfect crystal, and the semilocal search for the defect's structures."]}}